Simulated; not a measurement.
{"formula": "Y2FePuO8", "space_group": "Cmmm", "property": "band gap", "method": {"name": "HSE06, without phonons or spin–orbit coupling", "program": "dft", "known_error": "We have no test on such magnets, and in our tests on four magnetic dioxides of actinides HSE06 missed the measured gap by 0.3 eV on average."}, "notes": ["Whether the gap is direct is judged in the zone of the magnetic cell, which is twice as large as the crystal's primitive cell and folds its bands.", "Excitations within a partly filled d shell can absorb light far below this gap.", "Spin–orbit coupling, which is left out, splits a partly filled f shell, and may change this gap markedly.", "The remaining notes are on the crystal's structure and ground state.", "A partly filled 5f shell has several states in r²SCAN, and a calculation can end in one that is up to 0.1 eV per atom above the lowest, with another gap and another ranking of the magnetic orders.", "r²SCAN puts the filled 5f levels of plutonium too high and the empty ones too low, so the real gap may be much wider than r²SCAN's, as it was by 1.5 to 2 eV in our tests of three dioxides.", "r²SCAN+U can choose the wrong magnetic order, or give one to a crystal that really has none."], "caution": "The crystal's structure or ground state is in some doubt; see the notes after the results.", "values": {"band_gap_eV": 2.72, "gap_type": "direct", "least_direct_gap_eV": 2.72, "band_gap_with_spin_orbit_eV": null, "sizes_of_the_largest_moments_within_atomic_spheres_μB": {"Fe": 3.91, "Pu": 1.37, "O": 0.13}}, "structure": {"cell": {"a": 6.753, "b": 7.148, "c": 6.768}, "sites": [["Y", "4k", 0, 0, 0.2378], ["Fe", "2b", 0.5, 0, 0], ["Pu", "2c", 0.5, 0, 0.5], ["O", "4g", 0.2205, 0, 0], ["O", "4h", 0.2084, 0, 0.5], ["O", "8n", 0, 0.3199, 0.2687]], "relaxed_in": "r²SCAN+U (U = 2.5 eV on Fe)", "starting_structure": "a calculated one from the Alexandria database"}, "ground_state": {"method": "r²SCAN+U", "program": "dft", "energy_above_hull_meV_per_atom": 151, "band_gap_eV": 1.64, "band_gap_with_spin_orbit_eV": 1.33, "magnetic_order": "antiferromagnetic", "kind_of_order_is_decided_in_this_method": false}, "notes_on_the_results": {"notes": ["HSE06 with spin–orbit coupling isn't set up here for magnets. The change that the coupling makes in r²SCAN+U would leave a gap of 2.41 eV, but what it does to this partly filled shell there needn't hold in HSE06.", "The remaining notes are on the crystal's structure and ground state.", "The ground state's moments on plutonium are the spins alone, without the orbital moments that spin–orbit coupling brings. The real moments on plutonium, and their order, may be quite different, or they may vanish.", "The magnetic order is undecided, since the lowest states are too close to rank with confidence.", "The gap depends on the order: in r²SCAN+U and on the same k-points, another state, with a net moment of 6.0 μB per formula unit, has a gap that is 0.12 eV narrower."]}, "run_times": {"this_property": ["HSE06 single point with band energies, 2 runs (24 atoms, 30 k-points, bands at 9 k-points, spin-polarised): 5.7 to 7.3 min each on 16 vCPUs (AMD EPYC).", "PBEsol+U single point, 2 runs (24 atoms, 12 k-points, spin-polarised): 8 s each on 4 vCPUs (AMD EPYC).", "PBEsol+U search for the lowest filling of the orbitals (24 atoms, 12 k-points, spin-polarised, light settings): 18 s on 4 vCPUs (AMD EPYC).", "Together these used 3.5 vCPU-hours."]}}